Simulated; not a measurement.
{"formula": "ScUS3", "space_group": "Cmcm", "property": "orbital make-up of the electronic states", "method": {"name": "r²SCAN, with Löwdin's projections of the states", "program": "our DFT code", "known_error": "In our tests on 61 crystals, our DFT code and VASP agreed within 0.05 eV on a centre and 1 point on a share nine times in ten, but another choice of orbitals often changes a share by 10 to 60% of itself, and typically moves a centre by 0.1 eV, or by 0.3 for an early metal's d and 0.7 for a metal's p."}, "notes": ["Our DFT code projects the states on free atoms' orbitals, made orthogonal by Löwdin's method, and our own script averages over energy, so counts and shares are approximate.", "A shell's centre is the mean energy of the middle 80% of its filled states, over all its element's atoms, and its marks are the means around their 10% and 90% points. Its count includes its share of the bonds, so a formally empty shell has one too.", "In reality the 5f states of U are much changed by spin–orbit coupling and by correlation, which are left out, so their figures are only a rough guide.", "The shares of the highest filled and the lowest empty state are means over any states that are degenerate with them. Those within 0.3 eV can differ, since a flatter band nearby can outweigh that state.", "The rest of the states lies in shells that aren't named, such as most elements' outer s, or in no orbital, as between the atoms. Most metals' empty p shells aren't projected on, so their neighbours' counts and shares take in part of that weight.", "The d shells of Sc and U are wide enough to take in part of the neighbours' states, so their weight in the filled states can be too high.", "The remaining notes are on the crystal's structure and ground state.", "A partly filled 5f shell has several states in r²SCAN, and a calculation can end in one that is up to 0.1 eV per atom above the lowest, with another gap and another ranking of the magnetic orders.", "The ground state's moments on uranium are the spins alone, without the orbital moments that spin–orbit coupling brings. The real moments on uranium, and their order, may be quite different, or they may vanish.", "r²SCAN puts the filled 5f levels of uranium too high and the empty ones too low, so the real gap may be much wider than r²SCAN's.", "The ground state's two gaps alone don't show whether spin–orbit coupling has inverted the bands.", "r²SCAN can choose the wrong magnetic order, or give one to a crystal that really has none."], "structure": {"cell": {"a": 3.76, "b": 12.221, "c": 9.224}, "sites": [["Sc", "4a", 0, 0, 0], ["U", "4c", 0, 0.2526, 0.25], ["S", "4c", 0, 0.9192, 0.25], ["S", "8f", 0, 0.3596, 0.5605]], "relaxed_in": "r²SCAN", "starting_structure": "a calculated one from the Materials Project"}, "values": {"filled_shells": {"Sc 3d": {"electrons_per_atom": 1.7, "centre_eV": null, "lower_mark_eV": null, "upper_mark_eV": -1.4}, "U 6d": {"electrons_per_atom": 2.1, "centre_eV": null, "lower_mark_eV": null, "upper_mark_eV": -2.0}, "U 5f": {"electrons_per_atom": 3.1, "centre_eV": -0.58, "lower_mark_eV": -3.0, "upper_mark_eV": -0.2}, "S 3p": {"electrons_per_atom": 4.6, "centre_eV": -3.84, "lower_mark_eV": -5.4, "upper_mark_eV": -2.5}}, "shares_within_0.3_eV_of_the_valence_band_top_percent": {"U 5f": 81, "Sc 3d": 7, "U 6d": 6, "S 3p": 5, "the rest": 1}, "shares_within_0.3_eV_of_the_conduction_band_bottom_percent": {"U 5f": 57, "Sc 3d": 25, "U 6d": 8, "S 3p": 7, "the rest": 3}, "shares_of_the_highest_filled_state_percent": {"Sc 3d": 45, "U 5f": 23, "U 6d": 22, "S 3p": 5, "the rest": 5}, "shares_of_the_lowest_empty_state_percent": {"U 5f": 60, "Sc 3d": 20, "U 6d": 9, "S 3p": 8, "the rest": 3}}, "ground_state": {"method": "r²SCAN", "program": "our DFT code", "energy_above_hull_meV_per_atom": 0, "magnetic_order": "antiferromagnetic"}, "notes_on_the_results": {"notes": ["Part of Sc 3d lies far down, among the s bands, which pull its lower mark down to −10.0 eV, and can pull its centre too, which comes out at −4.09 eV, so neither is given as a value.", "Part of U 6d lies far down, among the s bands, which pull its lower mark down to −13.5 eV, and can pull its centre too, which comes out at −5.45 eV, so neither is given as a value.", "Energies are from the valence-band top, and states are counted down to −12 eV, or −17 for Sc 3d, U 6d and S 3p. A shell may have gaps between its marks, so its centre is a mean and needn't be a level. Weight in a distant band can pull a mark far out, and the centre too."]}, "run_times": {"this_property": ["Our DFT code, r²SCAN single point with density of states (20 atoms, 96 k-points, 450-point k-mesh for the density of states, spin-polarised): 45 s on 16 vCPUs (AMD EPYC)."]}}